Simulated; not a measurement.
{"formula": "K2Hf3OF12", "space_group": "R-3m", "property": "band gap under pressure", "method": {"name": "r²SCAN, from cells of slightly less and more volume with the shape and atoms relaxed, at 0 K", "program": "dft", "known_error": "In our tests of r²SCAN on nine mostly stiff crystals without moments, the gap's dE/d ln V was on average 1.0 eV from the measured one and its dE/dP 7 meV per GPa, though a soft crystal's error per GPa can be many times that."}, "notes": ["The slopes leave out spin–orbit coupling, which can change them.", "The remaining notes are on the crystal's structure and ground state.", "The gap of a halide in r²SCAN is typically 25 to 35% too narrow, by our tests."], "values": {"gap_slope_with_pressure_meV_per_GPa": 43.2, "gap_slope_with_log_volume_eV": -2.47, "least_direct_gap_slope_with_log_volume_eV": -2.51, "hydrostatic_bulk_modulus_GPa": 57.2}, "structure": {"cell": {"a": 7.648, "c": 28.713}, "sites": [["K", "3a", 0, 0, 0], ["K", "3b", 0, 0, 0.5], ["K", "6c", 0, 0, 0.1378], ["Hf", "18h", 0.1513, 0.8487, 0.2711], ["O", "6c", 0, 0, 0.2862], ["F", "18f", 0.3493, 0, 0], ["F", "18h", 0.1118, 0.8882, 0.5921], ["F", "18h", 0.1445, 0.8555, 0.2023], ["F", "18h", 0.1619, 0.8381, 0.9233]], "relaxed_in": "r²SCAN", "starting_structure": "a measured one from the Crystallography Open Database"}, "ground_state": {"method": "r²SCAN", "program": "dft", "energy_above_hull_meV_per_atom": 0, "band_gap_eV": 7.13, "band_gap_with_spin_orbit_eV": 7.09, "magnetic_order": "none"}, "notes_on_the_results": {"notes": ["With 2% less and more volume (steps of 0.02 in ln V), and the shape and atoms relaxed, the pressure changes by +1.22 and −1.07 GPa, which is a bulk modulus of 57.2 GPa. Each 1% of volume changes a by 0.17% and c by 0.67%.", "The r²SCAN gap changes by +49 meV when squeezed and by −50 meV when stretched, so dE/d ln V is −2.47 eV and dE/dP is 43.2 meV per GPa.", "The least direct gap changes by +50 meV when squeezed and by −51 meV when stretched, so its dE/d ln V is −2.51 eV and its dE/dP is 44.0 meV per GPa."]}, "run_times": {"this_property": ["r²SCAN relaxation in a fixed cell, 5 runs (36 atoms, 108 k-points): from 18 s (2 steps) to 43 s (6 steps) on 16 vCPUs, summing to 2.5 min.", "r²SCAN single point with band energies, 3 runs (36 atoms, 25 k-points, bands at 30 k-points): 11 to 13 s each on 16 vCPUs, summing to 37 s.", "Together these used 49 vCPU-minutes."]}}